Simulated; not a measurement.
{"formula": "Bi4O7", "space_group": "P-1", "property": "large polarons", "method": {"name": "r²SCAN, by Fröhlich's model and Feynman's solution of it, from the band masses, the Born charges and the vibrations at Γ", "program": "dft", "known_error": "In our tests on six simple semiconductors and halides, the electrons' coupling lay within 20% of the value that follows from measurements in five (listed by Devreese, arXiv:cond-mat/0004497) and was half of it in CuCl (whose measured phonon we took from memory), and holes, edges of d or f bands and compounds of Pb, Bi or Po weren't tested."}, "notes": ["Spin–orbit coupling is left out. Where the edge is made of the p, d or f levels of Bi, it can change a mass severalfold, and the other values change with the mass.", "Masses are in electron masses, at the polar phonons' energy from each band edge, and α is the Fröhlich coupling. The model leaves out short-range forces, which can trap a carrier whatever its α.", "Here k is in the reciprocal vectors of the cell that is given.", "The remaining notes are on the crystal's structure and ground state.", "The gap in r²SCAN is typically 20 to 30% too narrow, by our tests."], "structure": {"cell": {"a": 6.77, "b": 7.01, "c": 7.816, "alpha": 72.7, "beta": 88.79, "gamma": 76.6}, "sites": [["Bi", "1a", 0, 0, 0], ["Bi", "1b", 0, 0, 0.5], ["Bi", "2i", 0.2635, 0.4889, 0.3809], ["Bi", "2i", 0.2737, 0.5203, 0.8749], ["Bi", "2i", 0.4842, 0.0067, 0.7586], ["O", "2i", 0.1115, 0.9113, 0.7733], ["O", "2i", 0.102, 0.6819, 0.535], ["O", "2i", 0.1068, 0.6836, 0.1302], ["O", "2i", 0.2859, 0.0462, 0.4371], ["O", "2i", 0.2842, 0.0677, 0.0237], ["O", "2i", 0.4758, 0.376, 0.6905], ["O", "2i", 0.4739, 0.3386, 0.132]], "relaxed_in": "r²SCAN", "starting_structure": "a measured one from the Crystallography Open Database"}, "values": {"electron_frohlich_coupling": 2.87, "electron_polaron_binding_meV": 138, "electron_polaron_mass_m_e": 2.6, "hole_frohlich_coupling": null, "hole_polaron_binding_meV": null, "hole_polaron_mass_m_e": null, "mean_longitudinal_polar_phonon_meV": 46}, "ground_state": {"method": "r²SCAN", "program": "dft", "energy_above_hull_meV_per_atom": 0, "magnetic_order": "none"}, "notes_on_the_results": {"notes": ["ε∞ is 6.09 and ε₀ is 35.5, and 1/ε∞ − 1/ε₀, as a mean over directions, is 0.135. The longitudinal polar modes that screen most lie between 20 and 78 meV. One mean stands for them only roughly.", "Electrons, at the zone-boundary point k = (0.5, 0.5, 0): the conductivity mass is 1.2, and α uses ⟨√m⟩² = 1.4. Summed over the polar modes, α is 2.87, and with a mean phonon of 46 meV the length √(ħ/2mω) is 7.7 Å. The polaron is bound by 138 meV, and its mass is 2.6. With the band's anisotropy, the coupling is taken to add to the polaron's mass as α = 3.40 would in a round band. By direction and band, the masses run from about 0.65 to 3.4 or more, so one mass stands for them only roughly.", "Holes, at a point near k = (−0.21, 0.24, 0.01): the conductivity mass is 2.2, and α uses ⟨√m⟩² = 2.6. Summed over the polar modes, α is 3.96, and with a mean phonon of 46 meV the length √(ħ/2mω) is 5.6 Å. The polaron is bound by 193 meV, and its mass is 7.9. With the band's anisotropy, the coupling is taken to add to the polaron's mass as α = 4.79 would in a round band. By direction and band, the masses run from about 1.2 to 8.3 or more, so one mass stands for them only roughly. So heavy a carrier, with so short a length, may really be a small polaron, which this model doesn't describe. None of these numbers for the holes counts as a value, since in r²SCAN another valley, or a flat stretch of the band, lies within 0.05 eV of their edge, and the model leaves that out."]}, "run_times": {"this_property": ["r²SCAN DFPT Γ-point phonons, permittivity and Born charges with their ground state (22 atoms, 48 k-points, 6×6×6 k-mesh for the field's response in a reduced basis): 20 min on 16 vCPUs (AMD EPYC).", "r²SCAN single point with band energies, 4 runs (22 atoms, 36 k-points): from 9 s (bands at 30 k-points) to 67 s (bands at 393 k-points) on 16 vCPUs, summing to 1.9 min.", "r²SCAN single point with band energies (22 atoms, 36 k-points, bands at 1 k-point): 17 s on 4 vCPUs (AMD EPYC).", "Together these used 5.8 vCPU-hours."]}}